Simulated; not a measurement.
{"material": "amorphous SiO₂/largely crystalline HfO₂ with an oxide layer of 75% B and 25% Sm", "family": "dipole layers between amorphous silica and largely crystalline hafnia", "design": {"dopant": "Sm", "codopant": "B", "share": 75}, "added_cations_1e14_per_cm2": {"B": 5.44, "Sm": 1.81}, "method": "Learned potentials made this structure. NEP89 quenched the two films, and PET-MAD relaxed them, and then, with every mass set to 25 u, melted the middle of the stack at 5000 K, held it at 3200 K for 4.5 ps, cooled it to 1400 K in 9 ps and then to 100 K, and relaxed it. r²SCAN in our DFT code at 500 eV (PAW, Γ point, dipole correction) then relaxed it for up to 12 steps, towards 0.12 eV/Å. Atoms tagged 0 stayed where the potentials put them, and those tagged 2 moved as one body. The undoped stacks' and crystalline oxides' values were calculated beforehand in our DFT code, with the same PAW files. A threshold shift is the vacuum step of a blank, which is the same stack with a layer of HfO₂, less this stack's. The learned potential is poor for open 4f shells, so it melted Y in place of Sm, and only the DFT relaxation tells the two apart. There Sm is trivalent, with its 4f electrons held in the core, so their levels are left out of the gap.", "check_against_measurements": "This method missed its check: for six elements, differences between mean shifts were 0.32 V off, where 0.25 was allowed and predicting no change gives 0.44. That supports a large change's direction, and not its size. The other quantities are unchecked. No measured shift was compared for B. No measured shift was compared for Sm.", "limits": "There is no silicon channel, gate metal or fixed charge, and the layer was put at the interface by hand. The potentials have no explicit long-range electrostatics. PET-MAD's energies favour large dipoles more than r²SCAN's do, so it probably exaggerates differences between layers. The slab's free faces can set its gap. The melt's height is fixed by an assumed volume for each oxide, which the added thickness mostly repeats.", "note": "This is one small glass. Its step scatters from glass to glass by 0.6 to 1.2 V, depending on the layer, so only the mean of many is a prediction. A state's shares are as our DFT code divides it among the atoms, and another division would give other shares.", "caution": "Some of these results are doubtful; see the notes after them.", "zero_of_the_shifts": "The blank only adds HfO₂ to HfO₂, which should shift nothing, yet its vacuum step lies 0.26 ± 0.05 V from that of the stack with no layer, for an unknown cause. So the zero of these shifts is unsure by about that much, and those from the blank were mostly more negative than the measured ones. This layer's mean shift is negative from the blank and positive from the stack with no layer, so the calculation doesn't show which way it moves a threshold.", "threshold_shift_of_all_cells_V": {"mean": -0.208, "standard_error": 0.078, "cells": 127, "mean_from_the_stack_with_no_layer": 0.052}, "r2SCAN": {"vacuum_step_hafnia_less_silica_eV": -1.358, "slab_gap_eV": 4.103, "highest_filled_state_shares": {"O": 0.95, "Si": 0.01, "Hf": 0.02, "B": 0.01, "Sm": 0.01}, "lowest_empty_state_shares": {"O": 0.4, "Si": 0.0, "Hf": 0.6, "B": 0.0, "Sm": 0.0}, "threshold_shift_V": -0.319, "largest_force_left_eV_per_angstrom": 0.066, "dopants": {"B": {"effective_coordination_number": 3.1, "oxygen_bond_angstrom": 1.39, "share_of_its_oxygens_on_Si": 0.12, "share_of_its_oxygens_on_Hf": 0.76}, "Sm": {"effective_coordination_number": 4.55, "oxygen_bond_angstrom": 2.277, "share_of_its_oxygens_on_Si": 0.38, "share_of_its_oxygens_on_Hf": 0.38}}, "Si_O_Si_bridges": 46, "oxygens_on_one_Si": 4, "O_O_bonds": 0}, "structure_from_the_learned_potentials": {"cell_angstrom": [10.5, 10.5, 29.0], "elements": "O O O O Si O O Si Si Si O O Si O O O O Si Si O O O O O Si Si O Si O O O O O Si Si Si O Si Si Si Si O O O O O O Si O O O O O O O O O O Si Si Si O O Si O O Si O O O Si O O O Hf O O Hf O O O Hf O O Hf O Hf Hf O O O O Hf Hf Hf O O O Hf Hf O O O O O O O Hf Hf Hf Hf O O Hf Hf O O O O Hf O O Hf Hf O Hf O Hf O O O Hf O O O O O O Hf O O O O O O O O O B B O O B Sm B O O Sm B O B O O O", "tags": "01001011111001110110111010011010100000000111001001101010000100000110111021211212122221222112111221122222221111111222111112112112121212122222121111111111111111111111", "positions_angstrom": [[6.782, 2.084, 7.546], [9.191, 8.559, 10.584], [2.41, 1.189, 8.343], [6.141, 0.869, 5.306], [1.113, 6.399, 12.19], [6.708, 7.78, 6.574], [5.5, 7.394, 12.428], [0.02, 0.908, 11.545], [10.282, 5.291, 9.856], [6.327, 8.792, 12.92], [3.896, 0.416, 10.583], [4.824, 8.987, 5.427], [7.979, 6.825, 6.992], [5.287, 2.276, 12.004], [4.599, 6.255, 9.9], [0.948, 4.878, 12.762], [10.348, 5.186, 8.228], [2.527, 0.365, 9.762], [8.332, 7.399, 9.871], [9.706, 1.882, 7.948], [1.461, 0.883, 10.845], [10.42, 7.483, 12.683], [8.87, 5.954, 10.294], [5.014, 4.557, 7.743], [5.313, 0.864, 11.204], [10.426, 5.354, 6.612], [1.465, 5.712, 6.16], [10.281, 3.787, 12.367], [2.186, 9.335, 9.347], [2.702, 5.34, 8.438], [10.178, 3.914, 10.723], [10.083, 3.88, 6.056], [10.485, 2.179, 12.519], [9.359, 0.531, 8.782], [7.016, 2.098, 5.933], [4.957, 0.007, 6.034], [5.346, 5.989, 5.484], [6.513, 0.741, 8.403], [1.21, 9.049, 8.066], [5.143, 7.518, 6.094], [9.977, 2.309, 6.402], [6.798, 7.441, 10.312], [10.278, 10.036, 12.454], [0.942, 6.227, 10.56], [9.336, 6.486, 6.117], [7.905, 10.429, 8.421], [5.866, 10.115, 12.089], [2.366, 6.455, 7.311], [0.948, 1.643, 6.067], [6.024, 9.016, 14.476], [6.24, 1.126, 9.919], [7.331, 5.355, 7.182], [2.411, 7.083, 12.843], [8.602, 1.874, 5.593], [4.127, 3.738, 10.192], [1.222, 7.476, 7.856], [6.362, 3.542, 5.533], [3.753, 7.246, 6.957], [2.174, 0.802, 6.747], [5.739, 6.462, 11.043], [5.979, 4.816, 6.462], [10.334, 9.829, 8.341], [5.356, 10.391, 7.632], [4.13, 4.898, 9.059], [1.809, 9.721, 6.719], [1.057, 10.079, 19.1], [4.866, 3.835, 11.698], [3.577, 0.885, 5.926], [9.418, 0.904, 10.359], [6.119, 4.931, 11.464], [9.42, 8.66, 12.179], [8.545, 7.534, 8.312], [7.599, 5.555, 21.868], [0.572, 5.006, 18.172], [2.347, 6.674, 22.164], [2.336, 7.077, 19.985], [9.876, 7.408, 17.541], [9.349, 1.422, 22.166], [7.411, 6.625, 17.978], [7.597, 8.081, 21.676], [0.647, 7.855, 15.51], [4.097, 4.09, 23.264], [4.089, 2.834, 21.681], [5.848, 8.046, 23.627], [2.347, 1.425, 22.166], [4.274, 6.767, 18.115], [5.85, 6.672, 22.159], [4.097, 9.339, 23.262], [2.35, 5.24, 23.694], [9.135, 4.207, 13.454], [6.094, 9.188, 19.228], [0.594, 8.08, 21.678], [7.636, 7.848, 19.574], [0.736, 1.5, 15.913], [4.082, 2.993, 19.592], [5.851, 5.238, 23.688], [0.596, 2.831, 21.683], [3.808, 8.432, 15.037], [5.722, 0.3, 18.177], [5.849, 1.423, 22.164], [9.348, 2.795, 23.636], [2.345, 8.047, 23.634], [5.848, 10.487, 23.691], [2.349, 10.489, 23.692], [4.097, 0.308, 21.872], [7.597, 2.831, 21.68], [7.433, 4.019, 17.639], [9.082, 5.382, 17.654], [7.482, 2.938, 19.421], [0.429, 3.366, 19.565], [4.278, 8.114, 19.586], [1.608, 7.609, 17.704], [10.267, 3.01, 15.16], [0.598, 9.336, 23.263], [7.598, 9.335, 23.261], [9.349, 10.485, 23.692], [2.399, 4.21, 19.741], [3.55, 9.928, 19.049], [5.874, 6.898, 20.146], [9.591, 0.526, 18.42], [9.395, 6.856, 20.063], [7.599, 0.306, 21.874], [2.45, 5.764, 18.281], [5.835, 5.354, 17.612], [9.347, 8.044, 23.63], [0.415, 8.131, 19.416], [0.287, 2.216, 17.982], [7.6, 4.089, 23.261], [5.725, 1.584, 19.988], [9.347, 5.238, 23.69], [1.682, 0.461, 14.601], [0.599, 4.087, 23.267], [4.403, 1.839, 17.781], [5.847, 2.798, 23.632], [2.339, 0.765, 17.429], [0.599, 0.304, 21.873], [0.6, 5.553, 21.874], [2.347, 2.798, 23.638], [9.35, 6.672, 22.161], [4.089, 8.083, 21.678], [9.35, 1.775, 20.071], [4.097, 5.557, 21.873], [7.566, 1.176, 18.174], [5.73, 4.122, 19.496], [9.197, 5.03, 15.734], [9.916, 0.199, 16.529], [5.208, 9.851, 16.505], [4.036, 4.474, 12.887], [4.96, 9.104, 15.367], [2.355, 0.26, 18.945], [5.485, 5.515, 15.756], [7.947, 8.606, 12.838], [3.238, 1.701, 17.1], [1.785, 8.927, 14.135], [3.131, 4.02, 16.501], [2.614, 5.141, 16.0], [9.098, 4.228, 19.496], [3.992, 6.086, 14.301], [9.515, 4.09, 14.802], [9.104, 9.289, 19.337], [0.522, 7.628, 16.787], [2.463, 1.467, 19.847], [2.818, 2.689, 16.188], [3.859, 4.215, 17.692]]}, "structure_after_r2SCAN": {"cell_angstrom": [10.5, 10.5, 29.0], "elements": "O O O O Si O O Si Si Si O O Si O O O O Si Si O O O O O Si Si O Si O O O O O Si Si Si O Si Si Si Si O O O O O O Si O O O O O O O O O O Si Si Si O O Si O O Si O O O Si O O O Hf O O Hf O O O Hf O O Hf O Hf Hf O O O O Hf Hf Hf O O O Hf Hf O O O O O O O Hf Hf Hf Hf O O Hf Hf O O O O Hf O O Hf Hf O Hf O Hf O O O Hf O O O O O O Hf O O O O O O O O O B B O O B Sm B O O Sm B O B O O O", "tags": "01001011111001110110111010011010100000000111001001101010000100000110111021211212122221222112111221122222221111111222111112112112121212122222121111111111111111111111", "positions_angstrom": [[6.782, 2.084, 7.546], [9.118, 8.554, 10.561], [2.41, 1.189, 8.343], [6.141, 0.869, 5.306], [0.996, 6.365, 12.14], [6.708, 7.78, 6.574], [5.44, 7.38, 12.397], [-0.026, 0.889, 11.542], [10.219, 5.251, 9.834], [6.254, 8.77, 12.896], [3.87, 0.451, 10.574], [4.824, 8.987, 5.427], [7.979, 6.825, 6.992], [5.288, 2.262, 12.004], [4.562, 6.248, 9.902], [0.811, 4.859, 12.747], [10.348, 5.186, 8.228], [2.504, 0.369, 9.762], [8.291, 7.37, 9.858], [9.706, 1.882, 7.948], [1.421, 0.849, 10.855], [10.295, 7.431, 12.622], [8.806, 5.916, 10.271], [5.014, 4.557, 7.743], [5.294, 0.862, 11.194], [10.426, 5.354, 6.612], [1.465, 5.712, 6.16], [10.159, 3.766, 12.316], [2.187, 9.334, 9.346], [2.702, 5.34, 8.438], [10.115, 3.863, 10.672], [10.083, 3.88, 6.056], [10.385, 2.165, 12.502], [9.359, 0.531, 8.782], [7.016, 2.098, 5.933], [4.957, 0.007, 6.034], [5.346, 5.989, 5.484], [6.513, 0.741, 8.403], [1.21, 9.049, 8.066], [5.143, 7.518, 6.094], [9.977, 2.309, 6.402], [6.758, 7.412, 10.29], [10.199, 10.006, 12.429], [0.872, 6.187, 10.519], [9.336, 6.486, 6.117], [7.905, 10.429, 8.421], [5.805, 10.094, 12.071], [2.366, 6.455, 7.311], [0.948, 1.643, 6.067], [5.922, 8.964, 14.448], [6.229, 1.116, 9.918], [7.331, 5.355, 7.182], [2.299, 7.075, 12.714], [8.602, 1.874, 5.593], [4.138, 3.701, 10.145], [1.222, 7.476, 7.856], [6.362, 3.542, 5.533], [3.753, 7.246, 6.957], [2.174, 0.802, 6.747], [5.703, 6.442, 11.036], [5.979, 4.816, 6.462], [10.334, 9.829, 8.341], [5.356, 10.391, 7.632], [4.13, 4.898, 9.059], [1.809, 9.721, 6.719], [0.712, 10.022, 18.895], [4.832, 3.802, 11.663], [3.577, 0.885, 5.926], [9.383, 0.9, 10.354], [6.075, 4.916, 11.471], [9.326, 8.636, 12.152], [8.545, 7.534, 8.312], [7.243, 5.472, 21.684], [0.236, 4.949, 18.011], [1.991, 6.592, 21.981], [1.981, 7.02, 19.817], [9.557, 7.369, 17.353], [8.993, 1.34, 21.982], [7.097, 6.61, 17.819], [7.24, 7.999, 21.492], [0.354, 7.858, 15.342], [3.741, 4.008, 23.081], [3.733, 2.751, 21.498], [5.491, 7.964, 23.444], [1.99, 1.343, 21.982], [3.907, 6.735, 17.942], [5.493, 6.59, 21.976], [3.74, 9.257, 23.079], [1.994, 5.158, 23.511], [8.93, 4.223, 13.29], [5.733, 9.132, 19.069], [0.238, 7.998, 21.495], [7.292, 7.823, 19.405], [0.429, 1.522, 15.754], [3.728, 2.924, 19.424], [5.494, 5.156, 23.504], [0.239, 2.749, 21.5], [3.658, 8.445, 14.889], [5.415, 0.275, 18.055], [5.492, 1.34, 21.981], [8.992, 2.713, 23.452], [1.989, 7.965, 23.45], [5.491, 10.404, 23.507], [1.992, 10.406, 23.508], [3.741, 0.226, 21.689], [7.241, 2.748, 21.497], [7.127, 3.994, 17.539], [8.752, 5.354, 17.514], [7.175, 2.878, 19.266], [0.1, 3.301, 19.403], [3.921, 8.07, 19.41], [1.283, 7.546, 17.533], [10.016, 3.084, 15.045], [0.241, 9.254, 23.08], [7.242, 9.253, 23.078], [8.992, 10.403, 23.509], [2.057, 4.151, 19.605], [3.2, 9.874, 18.874], [5.521, 6.812, 19.942], [9.257, 0.473, 18.203], [9.044, 6.804, 19.87], [7.242, 0.224, 21.69], [2.102, 5.705, 18.129], [5.517, 5.33, 17.605], [8.99, 7.962, 23.447], [0.073, 8.076, 19.231], [-0.039, 2.169, 17.81], [7.243, 4.006, 23.077], [5.388, 1.511, 19.829], [8.99, 5.156, 23.506], [1.466, 0.572, 14.452], [0.242, 4.005, 23.084], [4.082, 1.781, 17.616], [5.49, 2.716, 23.449], [2.014, 0.714, 17.245], [0.242, 0.222, 21.689], [0.243, 5.47, 21.691], [1.99, 2.715, 23.454], [8.993, 6.589, 21.978], [3.733, 8.001, 21.495], [9.016, 1.698, 19.886], [3.74, 5.474, 21.69], [7.249, 1.143, 18.006], [5.394, 4.031, 19.378], [8.848, 5.05, 15.582], [9.603, 0.193, 16.305], [4.962, 9.882, 16.361], [3.912, 4.41, 12.792], [4.797, 9.102, 15.251], [2.01, 0.202, 18.747], [5.246, 5.368, 15.745], [7.87, 8.592, 12.831], [2.925, 1.646, 16.924], [1.602, 8.983, 14.003], [2.833, 3.976, 16.374], [2.316, 5.098, 15.873], [8.783, 4.173, 19.371], [3.828, 6.064, 14.227], [9.24, 4.134, 14.66], [8.76, 9.24, 19.124], [0.208, 7.592, 16.61], [2.107, 1.405, 19.659], [2.517, 2.657, 16.038], [3.523, 4.156, 17.581]]}, "notes_on_the_results": {"known_limit": "Where our DFT code holds a lanthanide's 4f shell in the core, it uses pslibrary's PAW files with an added f projector. That projector was set by agreement with VASP, so a repeat in VASP isn't wholly independent. "}, "run_times": ["melt and quench of 2 cells with the learned potential PET-MAD, 64 runs (164 atoms): 2,184 to 7,458 s each on 4 vCPUs (AMD EPYC, Intel Xeon).", "r²SCAN relaxation in our DFT code, 128 runs (164 atoms): 127 to 865 s each on 16 vCPUs (AMD EPYC, Intel Xeon).", "HSE06 single point in our DFT code, 4 runs (164 atoms): 640 to 742 s each on 16 vCPUs (AMD EPYC, Intel Xeon)."]}